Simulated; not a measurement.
{"formula": "CoSbS", "space_group": "Pbca", "property": "Seebeck coefficient against doping and temperature", "of": {"carriers": "holes"}, "method": {"name": "Boltzmann equation at a constant relaxation time, on r²SCAN's bands with spin–orbit coupling", "program": "The DFT code and BoltzTraP2 26.3.1", "known_error": "In our tests on 18 doped crystals with gaps under 1 eV in r²SCAN, it missed 76 measured coefficients by 24 μV/K in the median, and nine in ten by under 100. Our checks add no k-points between the lines that a note describes, so a value can occasionally be off by several times what they show, above all where many bands cross near an edge, as in a supercell."}, "notes": ["Each mass is that of one parabolic band with as many holes and the same conductivity or Seebeck coefficient. Those are of the holes alone, and count the undoped crystal's own among them.", "The values without an axis are for grains of all orientations side by side.", "While one sign of carrier conducts, the coefficient depends on how the relaxation time changes with energy, and not on its length. The second set of values has scattering in proportion to the density of states, which in doped crystals missed measurements by more, nearly always falling short, and sometimes had the wrong sign.", "Doping only moves the Fermi level in the static crystal's bands, which is crude at 10²¹ per cm³. Phonon drag and polarons are left out, and whether the crystal can be so doped or so heated isn't calculated."], "caution": "Some of these results are doubtful; see the notes after them.", "structure": {"cell": {"a": 5.822, "b": 5.947, "c": 11.643}, "sites": [["Co", "8c", 0.0138, 0.166, 0.1155], ["Sb", "8c", 0.1195, 0.0499, 0.3201], ["S", "8c", 0.1319, 0.6883, 0.5652]], "relaxed_in": "r²SCAN", "starting_structure": "a measured one from the Crystallography Open Database"}, "values": {"net_doping_per_cm3": [1e+18, 1e+19, 1e+20, 1e+21], "seebeck_coefficient_microvolt_per_K": {"300 K": [652, 454, 259, 98], "600 K": [334, 530, 344, 158], "900 K": [-40, 112, 361, 191]}, "seebeck_coefficient_with_scattering_by_density_of_states_microvolt_per_K": {"300 K": [606, 409, 214, 57], "600 K": [111, 474, 297, 116], "900 K": [-129, 0, 310, 153]}, "seebeck_coefficient_by_axis_microvolt_per_K": {"a": {"300 K": [652, 454, 259, 93], "600 K": [201, 528, 347, 165], "900 K": [-142, 13, 360, 203]}, "b": {"300 K": [729, 531, 336, 157], "600 K": [302, 588, 404, 201], "900 K": [-14, 144, 400, 222]}, "c": {"300 K": [634, 436, 240, 70], "600 K": [462, 502, 310, 119], "900 K": [56, 189, 331, 151]}}, "conductivity_over_relaxation_time_1e18_per_ohm_m_s": {"300 K": [0.02, 0.2, 1.9, 15], "600 K": [0.03, 0.15, 1.5, 13], "900 K": [0.36, 0.38, 1.3, 11]}, "conductivity_over_relaxation_time_by_axis_1e18_per_ohm_m_s": {"a": {"300 K": [0.017, 0.17, 1.7, 13], "600 K": [0.03, 0.14, 1.3, 12], "900 K": [0.42, 0.4, 1.2, 10]}, "b": {"300 K": [0.0077, 0.077, 0.81, 11], "600 K": [0.023, 0.11, 1.1, 12], "900 K": [0.32, 0.34, 1.2, 11]}, "c": {"300 K": [0.034, 0.34, 3.2, 21], "600 K": [0.036, 0.21, 2.1, 16], "900 K": [0.35, 0.38, 1.5, 12]}}, "undoped_seebeck_coefficient_microvolt_per_K": {"300 K": 197, "600 K": -10, "900 K": -58}, "undoped_seebeck_coefficient_with_scattering_by_density_of_states_microvolt_per_K": {"300 K": -285, "600 K": -220, "900 K": -143}, "undoped_seebeck_coefficient_by_axis_microvolt_per_K": {"a": {"300 K": -103, "600 K": -168, "900 K": -158}, "b": {"300 K": -338, "600 K": -75, "900 K": -32}, "c": {"300 K": 737, "600 K": 213, "900 K": 39}}, "undoped_conductivity_over_relaxation_time_1e18_per_ohm_m_s": {"300 K": 1.9e-05, "600 K": 0.026, "900 K": 0.36}, "undoped_conductivity_over_relaxation_time_by_axis_1e18_per_ohm_m_s": {"a": {"300 K": 2.1e-05, "600 K": 0.029, "900 K": 0.42}, "b": {"300 K": 1.2e-05, "600 K": 0.021, "900 K": 0.33}, "c": {"300 K": 2.4e-05, "600 K": 0.027, "900 K": 0.35}}, "undoped_carriers_of_each_sign_per_cm3": {"300 K": 550000000000000.0, "600 K": 8.2e+17, "900 K": 1.3e+19}, "fermi_level_below_the_valence_band_top_eV": {"300 K": [-0.14, -0.08, -0.01, 0.08], "600 K": [-0.31, -0.21, -0.09, 0.05], "900 K": [-0.34, -0.32, -0.19, 0.01]}, "conductivity_mass_in_electron_masses": {"300 K": [1.4, 1.4, 1.5, 1.9], "600 K": [1.9, 1.9, 1.9, 2.1], "900 K": [2.3, 2.3, 2.3, 2.5]}, "seebeck_mass_in_electron_masses": {"300 K": [3.4, 3.4, 3.4, 3.5], "600 K": [3.4, 3.4, 3.3, 3.3], "900 K": [3.1, 3.1, 3.1, 3.0]}, "highest_power_factor_over_relaxation_time_1e10_W_per_m_K2_s": {"300 K": 16, "600 K": 33, "900 K": 41}, "doping_at_that_power_factor_per_cm3": {"300 K": 4e+20, "600 K": 9e+20, "900 K": 1e+21}, "seebeck_coefficient_at_that_power_factor_microvolt_per_K": {"300 K": 155, "600 K": 169, "900 K": 191}, "gap_of_these_bands_eV": 0.65}, "ground_state": {"method": "r²SCAN", "program": "dft", "energy_above_hull_meV_per_atom": 0, "magnetic_order": "none"}, "notes_on_the_results": {"notes": ["The undoped crystal's own electrons and holes change the coefficient by 10 μV/K or more up to 10¹⁹ per cm³ at 600 K and up to 10²⁰ at 900 K, and the second set's often at heavier doping and lower temperature too. Those values, of which some even have their sign reversed, hang on the gap, and on giving electrons and holes the same relaxation time. r²SCAN usually makes a gap too narrow.", "The bands have a gap of 0.65 eV, against a gap of 0.64 eV without spin–orbit coupling.", "Within 0.3 eV of their top, the valence bands have maxima at the zone-boundary point k = (0, 0, 0.5) (one valley, shared by 2 bands) and at a point near k = (0, 0, 0.25) (2 valleys, 0.28 eV lower). Here k is in the reciprocal axes of the conventional cell. Valleys with a barrier of under 15 meV between them count as one. Where two bands cross, the interpolation can make the crossing look like a valley.", "The sums count the calculated bands' states within 1.2 eV of the band edges, with BoltzTraP2's limit on the Fermi function's argument (fd._FD_XMAX) set to 60. For the second set, our script finds the mean squared velocity at each energy in bins of 0.005 meV, on up to eight randomly shifted k-meshes.", "BoltzTraP2 interpolated the bands from 1,062 k-points that symmetry leaves distinct, and misses further points near the edges by about 2 meV. The crystal's lattice planes lie up to 11.6 Å apart, so each k-point near a band edge was put on a line of 16 across the zone, at right angles to those planes. As a check, the sums were repeated with lines of half as many, and with a Fourier series that is smoother from one line to the next, each time with other random shifts. That changes the given tables of Seebeck coefficients and conductivities by 5% or less, with a coefficient's size taken as at least 86 μV/K and at most 500.", "The undoped values hang on the gap, and the coefficient above all on the assumption that electrons and holes have the same relaxation time. At 300 K the two sets disagree even in its sign, so the bands alone don't settle it. At 300 K they hold only for a perfect crystal, since a real one's defects can outnumber so few carriers.", "The highest power factor is sought among the dopings of 10¹⁷ to 10²¹ per cm³ that give the coefficient the carriers' own sign, and leave the Fermi level within 0.5 eV of the gap. At 900 K it is still rising at one of those limits.", "The remaining notes are on the crystal's structure and ground state.", "Without spin–orbit coupling, a narrow gap in r²SCAN of a compound of Sb, Te, Hg or Tl can be too wide as well as too narrow."]}, "run_times": {"this_property": ["r²SCAN+SOC single point with band energies, 3 runs (24 atoms, 48 k-points): from 46 s (bands at 27 k-points) to 2.2 min (bands at 126 k-points) on 16 vCPUs (AMD EPYC), summing to 5.1 min.", "r²SCAN+SOC single point with band energies, 7 runs (24 atoms, 48 k-points): from 3.0 min to 5.4 min (both of those: bands at 119 k-points) on 16 vCPUs (Intel Xeon), summing to 28 min.", "BoltzTraP2, band interpolation and Boltzmann transport, 3 runs (24 atoms, 25 bands): from 25 s (557 irreducible k-points) to 32 s (1,062 irreducible k-points) on 4 vCPUs (AMD EPYC), summing to 88 s.", "BoltzTraP2, band interpolation and search for valleys (24 atoms, 25 bands, 234 irreducible k-points): 3 s on 4 vCPUs (AMD EPYC).", "Together these used 9.0 vCPU-hours."]}}